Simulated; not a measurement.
{"formula": "RbNaPa2S5", "space_group": "I4/mcm", "property": "magnetic ground state among collinear orders", "method": {"name": "r²SCAN+rVV10", "program": "dft", "known_error": "On compounds of Ce, Yb and the actinides in our tests, it told rightly whether a magnet has a net moment or is an antiferromagnet in 29 of 41, and gave moments to 30 of 43 that have no magnetic order. Its competing phases and elements may have used any of our builds. Put on one zero, their energies agreed within 0.13 meV per atom in nine of ten, but about one magnetic run in fifty ended in another state."}, "notes": ["The moments are spins alone, and a site's is that within a sphere whose radius is about 0.4 of its atom's shortest bond.", "A label such as S1 counts that element's sites, in the structure's order.", "The values with spin–orbit coupling rest on a further run, with no atom moved and the spins started along c. All the others leave it out.", "The polarisation is averaged over about 0.1 eV.", "Few compounds of Pa have been made, so a missing competing phase is likelier than usual.", "A partly filled 5f shell has several states in r²SCAN, and a calculation can end in one that is up to 0.1 eV per atom above the lowest, with another gap and another ranking of the magnetic orders.", "The moments on protactinium are the spins alone, without the orbital moment, which opposes the spin and is usually as large or larger. The real moments on protactinium, and their order, may be quite different, or they may vanish.", "r²SCAN+rVV10 can give a metal moments that are too large, or that the real one lacks, and can choose the wrong order."], "caution": "Some of these results are doubtful; see the notes after them.", "structure": {"cell": {"a": 7.618, "c": 15.13}, "sites": [["Rb", "4a", 0, 0, 0.25], ["Na", "4b", 0, 0.5, 0.25], ["Pa", "8h", 0.1596, 0.6596, 0], ["S", "4c", 0, 0, 0], ["S", "16l", 0.1488, 0.6488, 0.3857]], "relaxed_in": "r²SCAN+rVV10", "starting_structure": "a calculated one from the Alexandria database"}, "values": {"magnetic_order": "ferromagnetic", "kind_of_order_is_decided_in_this_method": false, "net_moment_μB_per_formula_unit": 2.0, "magnetisation_T": 0.11, "site_moments_μB": {"Pa": 0.79, "S1": -0.04}, "spin_polarisation_at_fermi_level_percent": 98, "with_spin_orbit": {"sizes_of_spin_moments_μB": {"Pa": 0.71}, "net_spin_moment_μB_per_formula_unit": 1.87}, "without_it_on_the_same_k_points": {"sizes_of_spin_moments_μB": {"Pa": 0.79}, "net_spin_moment_μB_per_formula_unit": 2.0}, "list_of_orders": [{"order": "spins opposed in none of the Pa–Pa pairs at 3.44 Å, none at 4.05 Å, none at 5.73 Å and all at 7.81 Å", "energy_meV_per_magnetic_atom": -0.1}, {"order": "parallel spins", "energy_meV_per_magnetic_atom": 0}, {"order": "spins opposed in none of the Pa–Pa pairs at 3.44 Å, half at 4.05 Å, all at 5.73 Å and half at 7.81 Å", "energy_meV_per_magnetic_atom": 15.6}, {"order": "spins opposed in half of the Pa–Pa pairs at 3.44 Å, half at 4.05 Å, half at 5.73 Å and half at 7.81 Å", "energy_meV_per_magnetic_atom": 44}]}, "ground_state": {"method": "r²SCAN+rVV10", "program": "dft", "energy_above_hull_meV_per_atom": 39}, "notes_on_the_results": {"notes": ["By their coarse meshes of k-points, the list's energies can be several meV off.", "The magnetic order is undecided, since the lowest states are too close to rank with confidence. One of them has opposed spins and no net moment, and the values are for another. The pairs that S bridges at over 140° are Pa–S–Pa at 5.73 Å (180°).", "No state is clearly lower than this one, of those found from 11 collinear starts. The list's distances and energies, per Pa, are from rougher runs with fewer k-points, on the structure relaxed from parallel spins. With the full k-points, and relaxed only where that promised a gain, the best other state lies 0.1 meV per Pa lower. That is so slight that parallel spins are shown by convention. The list leaves out further states, from +48 up.", "It isn't a half-metal: the minority spin has a gap of 1.64 eV, but the bands that touch have opposite spins. r²SCAN puts the filled 5f levels of protactinium too high and the empty ones too low, which can close a gap, and then makes its magnetic order and spin polarisation unreliable.", "The ground state's bands, in r²SCAN+rVV10, touch or overlap only slightly, and that functional can close a real gap.", "Spin–orbit coupling takes the ground state's density of states at the Fermi level from 0.19 to 0.50 per eV per atom. So large a change may come from a sharp peak, and is then unreliable."]}}